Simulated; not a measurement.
{"formula": "LiFeP2O7", "space_group": "P2_1", "property": "orbital make-up of the electronic states", "method": {"name": "r²SCAN+U (U = 2.5 eV on Fe), with Löwdin's projections of the states", "program": "our DFT code", "known_error": "In our tests on eleven compounds of Cr to Ni, VASP's U, which acts on other orbitals than our DFT code's, gave the d states 1 to 9 points more of the valence edge, in one made the lowest empty state another band's, and moved the d states' centre up by up to 0.4 eV and the anion's p down by up to 0.6 in the five where those were compared, while another choice of orbitals often changes a share by 10 to 60% of itself."}, "notes": ["Our DFT code projects the states on free atoms' orbitals, made orthogonal by Löwdin's method, and our own script averages over energy, so counts and shares are approximate.", "A shell's centre is the mean energy of the middle 80% of its filled states, over all its element's atoms, and its marks are the means around their 10% and 90% points. Its count includes its share of the bonds, so a formally empty shell has one too.", "What a shell has below the lowest energy that is counted, as in the 2s bands of N, O and F, is left out, so its count can be short.", "Energies are from the valence-band top, and states are counted down to −12 eV. A shell may have gaps between its marks, so its centre is a mean and needn't be a level. Weight in a distant band can pull a mark far out, and the centre too.", "The U lowers the filled states of the shell that it acts on and raises the empty ones, so these figures depend on its size.", "The shares of the highest filled and the lowest empty state are means over any states that are degenerate with them. Those within 0.3 eV can differ, since a flatter band nearby can outweigh that state.", "The rest of the states lies in shells that aren't named, such as most elements' outer s, or in no orbital, as between the atoms. Most metals' empty p shells aren't projected on, so their neighbours' counts and shares take in part of that weight.", "The remaining notes are on the crystal's structure and ground state.", "In our tests on oxides, the gap in r²SCAN with a U missed measured ones by 0.5 eV on average, and was about as often too wide as too narrow.", "r²SCAN+U can choose the wrong magnetic order, or give one to a crystal that really has none."], "values": {"filled_shells": {"Fe 3d": {"electrons_per_atom": 5.6, "centre_eV": -5.63, "lower_mark_eV": -7.5, "upper_mark_eV": -1.8}, "P 3p": {"electrons_per_atom": 1.1, "centre_eV": -5.22, "lower_mark_eV": -8.6, "upper_mark_eV": -2.2}, "O 2p": {"electrons_per_atom": 5.1, "centre_eV": -2.84, "lower_mark_eV": -6.8, "upper_mark_eV": -0.5}}, "shares_within_0.3_eV_of_the_valence_band_top_percent": {"O 2p": 94, "Fe 3d": 4, "the rest": 2}, "shares_within_0.3_eV_of_the_conduction_band_bottom_percent": {"Fe 3d": 91, "O 2p": 7, "P 3p": 1, "the rest": 1}, "shares_of_the_highest_filled_state_percent": {"O 2p": 96, "Fe 3d": 2, "the rest": 2}, "shares_of_the_lowest_empty_state_percent": {"Fe 3d": 93, "O 2p": 5, "P 3p": 1, "the rest": 1}}, "structure": {"cell": {"a": 4.838, "b": 8.106, "c": 6.977, "beta": 109.28}, "sites": [["Li", "2a", 0.1768, 0, 0.1671], ["Fe", "2a", 0.2186, 0.3613, 0.2342], ["P", "2a", 0.2075, 0.0768, 0.5824], ["P", "2a", 0.4019, 0.6809, 0.0235], ["O", "2a", 0.0619, 0.5375, 0.3628], ["O", "2a", 0.134, 0.1648, 0.3792], ["O", "2a", 0.1902, 0.8253, 0.9807], ["O", "2a", 0.2458, 0.516, 0.0115], ["O", "2a", 0.3923, 0.9244, 0.5853], ["O", "2a", 0.3996, 0.2088, 0.7438], ["O", "2a", 0.3962, 0.1801, 0.1029]], "relaxed_in": "r²SCAN+U (U = 2.5 eV on Fe)", "starting_structure": "a measured one from the Crystallography Open Database"}, "ground_state": {"method": "r²SCAN+U", "program": "our DFT code", "energy_above_hull_meV_per_atom": 0, "magnetic_order": "antiferromagnetic"}, "run_times": {"this_property": ["Our DFT code, r²SCAN+U single point with density of states (22 atoms, 72 k-points, 756-point k-mesh for the density of states, spin-polarised): 3.5 min on 16 vCPUs (AMD EPYC)."]}}